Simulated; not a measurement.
{"formula": "La2ReO5", "space_group": "I4/m", "property": "lattice thermal conductivity", "of": {"temperature_K": 300}, "method": {"name": "the phonons' Boltzmann equation with three-phonon, four-phonon and isotope scattering, and wave-like tunnelling between branches, on forces from r²SCAN", "program": "The DFT code, phono3py 4.13 and FourPhonon 1.3, with our own scripts for the force constants", "known_error": "In our test of r²SCAN near 300 K on 44 crystals that are bonded in three dimensions, it lay typically 13% above single crystals' measured values and 50% above polycrystals', and one in ten was off by a factor of 2."}, "notes": ["The crystal is taken as perfectly ordered, and any mixing of its elements on one kind of site, as in a solid solution, would usually lower the conductivity, and greatly if their masses differ widely.", "The conductivity is a mean over directions, for the perfect lattice as it is at 0 K, whether or not that survives to this temperature.", "The force constants were fitted to the forces in 86 randomly displaced supercells, with Born charges found by perturbation theory with r²SCAN.", "The strongest bonds set the cubic forces' share, which says little of a loosely held atom.", "The carriers' medians are weighted by the heat that each mode carries, and that of the free path needn't be the product of the other two. These medians follow whichever modes still carry the heat, so more scattering can raise them.", "Branches are counted from the lowest at each wavevector.", "The phonons' mesh has 450 wavevectors, and a listed mode's share of the heat is that of all its equivalent wavevectors together. The modes nearest Γ also stand for the longer waves that the mesh misses, so their shares, and those of the lowest frequencies, depend on the mesh.", "Tunnelling between branches is in the conductivity, and is left out of the shares of the heat and of the medians.", "Wavevectors q are in the reciprocal axes of the conventional cell.", "The values leave out spin–orbit coupling.", "The remaining notes are on the crystal's structure and ground state.", "The gap in r²SCAN is typically 20 to 30% too narrow, by our tests.", "With spin–orbit coupling a gap in r²SCAN is usually too narrow, so it needn't be nearer the real one than the gap without."], "structure": {"cell": {"a": 8.943, "c": 6.032}, "sites": [["La", "8h", 0.106, 0.3181, 0], ["Re", "4e", 0, 0, 0.314], ["O", "4d", 0, 0.5, 0.25], ["O", "16i", 0.0947, 0.8134, 0.242]], "relaxed_in": "r²SCAN", "starting_structure": "a calculated one from the Materials Project"}, "values": {"conductivity_W_per_m_K": 6.1, "conductivity_by_axis_W_per_m_K": {"a": 6.0, "b": 6.0, "c": 6.2}, "isotopically_pure_conductivity_W_per_m_K": 6.1, "conductivity_in_100_nm_grains_W_per_m_K": 3.5, "conductivity_by_axis_within_one_100_nm_grain_W_per_m_K": {"a": 3.4, "b": 3.4, "c": 3.8}, "frequency_below_which_heat_is_carried_in_100_nm_grains_cm-1": {"50%": 64, "90%": 292}, "percent_of_heat_by_the_lowest_three_branches_in_100_nm_grains": 72, "lattice_thermal_diffusivity_mm2_per_s": 2.7, "isochoric_heat_capacity_MJ_per_m3_K": 2.24, "heat_carriers": {"median_free_path_nm": 75, "median_speed_km_per_s": 2.7, "median_lifetime_ps": 23, "percent_of_heat_capacity_that_carries_half_the_heat": 0.45}, "frequency_below_which_heat_is_carried_cm-1": {"50%": 47, "90%": 122}, "percent_of_heat_by_frequency_cm-1": {"0 to 50": 52, "50 to 100": 35, "100 to 150": 5, "150 to 200": 2, "200 to 250": 0, "250 to 300": 1, "300 to 350": 2, "over 350": 4}, "percent_of_heat_by_branch": {"1": 28, "2": 28, "3": 28, "4": 1, "5": 1, "6": 1, "7 to 48": 12}, "modes_that_carry_the_most_heat": [{"branch": 3, "at": "q = (1/5, 0, 0)", "equivalent_wavevectors": 4, "frequency_cm-1": 42, "speed_km_per_s": 5.5, "lifetime_ps": 47, "percent_of_heat": 7.5}, {"branch": 1, "at": "q = (1/5, 0, 0)", "equivalent_wavevectors": 4, "frequency_cm-1": 20, "speed_km_per_s": 3.1, "lifetime_ps": 110, "percent_of_heat": 6.0}, {"branch": 2, "at": "q = (1/5, 0, 1/9)", "equivalent_wavevectors": 8, "frequency_cm-1": 29, "speed_km_per_s": 2.9, "lifetime_ps": 79, "percent_of_heat": 5.7}, {"branch": 3, "at": "q = (0, 0, 1/9)", "equivalent_wavevectors": 2, "frequency_cm-1": 34, "speed_km_per_s": 5.4, "lifetime_ps": 85, "percent_of_heat": 5.0}, {"branch": 3, "at": "q = (1/5, 0, 1/9)", "equivalent_wavevectors": 8, "frequency_cm-1": 52, "speed_km_per_s": 5.1, "lifetime_ps": 18, "percent_of_heat": 4.0}, {"branch": 1, "at": "q = (1/5, 0, 1/9)", "equivalent_wavevectors": 8, "frequency_cm-1": 25, "speed_km_per_s": 2.6, "lifetime_ps": 59, "percent_of_heat": 3.5}, {"branch": 3, "at": "q = (1/5, 1/5, 0)", "equivalent_wavevectors": 4, "frequency_cm-1": 57, "speed_km_per_s": 5.1, "lifetime_ps": 27, "percent_of_heat": 3.1}, {"branch": 2, "at": "q = (1/5, 1/5, 0)", "equivalent_wavevectors": 4, "frequency_cm-1": 32, "speed_km_per_s": 3.3, "lifetime_ps": 60, "percent_of_heat": 2.9}], "heat_capacity_weighted_anharmonic_linewidth_percent_of_frequency": 2.7, "cubic_forces_at_classical_thermal_displacements_percent_of_harmonic": 15, "four_phonon_percent_of_heat_carrying_phonons_scattering": 4, "tunnelling_percent_of_conductivity": 7}, "ground_state": {"method": "r²SCAN", "program": "dft", "energy_above_hull_meV_per_atom": 0, "magnetic_order": "none"}, "notes_on_the_results": {"notes": ["The conductivity would be 4% higher without four-phonon scattering, and unchanged in the relaxation-time approximation.", "Our own correction for the longest sound waves, which phono3py's mesh samples poorly, gives 17% of the conductivity.", "The grains' walls are taken to scatter every phonon. The conductivity in grains includes 0.40 W/(m K) of tunnelling, which was calculated again with the walls' scattering added to the modes' widths. The values by axis within one grain include tunnelling.", "Tunnelling isn't calculated again for the mean values without four-phonon scattering and with one isotope of each element, but is held at 0.40 W/(m K).", "By the fitted force constants, the lowest optical mode at Γ is 101 cm⁻¹, moving the atoms mostly perpendicular to c, with 99% of its kinetic energy on La; and the lowest mode of the waves that double the cell, at q = (1/2, 1/2, 0), is 64 cm⁻¹, moving the atoms mostly perpendicular to c, with 51% of its kinetic energy on Re and 40% on La. A mode can be low because its atoms are heavy, so these shares needn't show which atom is held most loosely.", "A separate calculation of its harmonic spectrum, by frozen waves, found no imaginary mode at its own wavevectors."]}, "run_times": {"this_property": ["Drawing of randomly displaced supercells: 2 s on 4 vCPUs (AMD EPYC).", "r²SCAN single point, 90 runs: from 8 s (48 atoms, 2×2×2 k-mesh) to 43 s (80 atoms, 18 k-points) on 16 vCPUs (AMD EPYC), summing to 26 min.", "r²SCAN DFPT permittivity and Born charges with their ground state (16 atoms, 96 k-points, further k-points of its own for the field's response): 18 s on 16 vCPUs (AMD EPYC).", "phono3py and FourPhonon, phonon Boltzmann transport with three-phonon scattering and randomly sampled four-phonon processes, after a fit of force constants to given forces (16 atoms, 450 three-phonon q-points): 5.1 min on 16 vCPUs (Intel Xeon).", "Together these used 8.5 vCPU-hours."]}}